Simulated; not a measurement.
{"formula": "BaMgPdGa2", "space_group": "Imm2", "property": "optical response and colour of a metal", "method": {"name": "r²SCAN", "program": "dft", "known_error": "In our tests on 21 metals, its reflectance near 633 nm missed the measured one by 4 percentage points in the median, but by 19 to 28 in copper, TiN and AuAl₂, and in an earlier test by 38 in VN."}, "notes": ["The spectrum is that of independent particles, without local fields or spin–orbit coupling. The free electrons' damping isn't calculated, but taken as 0.1 eV. The transitions between bands are smeared by 0.1 eV, and their lifetimes, which would smooth peaks and dips, are left out.", "A reflectance is a flat surface's at normal incidence, and the colour is that of its mirror reflection in daylight. They and ε are means over polarisations. The film is free-standing and has that mean ε, and the sunlight is AM1.5G. The sphere is far smaller than the wavelength, and a value for a range is a mean over photon energy. The dip is the lowest clear local minimum from 390 to 750 nm, and its place is only rough.", "The lowest plasmon is taken as the first energy at which ε₁ rises through zero with an ε₂ under 2, or under 5 if that zero is sharp. The strongest peak of energy loss can lie far higher. Over 8 eV ε₁ often grazes zero, so the plasmon can be many eV wide, and another zero could have counted. Its energy hasn't been tested against measurement."], "values": {"unscreened_plasma_energy_of_free_electrons_eV": 4.13, "least_unscreened_plasma_energy_over_polarisations_eV": 3.79, "polarisation_of_plasmon_and_onset": "along c", "lowest_plasmon_eV": 11.12, "interband_onset_eV": null, "reflectance_percent": {"450 nm": 54, "550 nm": 64, "633 nm": 62, "650 nm": 60}, "permittivity_at_633_nm": {"ε1": -5.3, "ε2": 26}, "dip_in_reflectance": {"wavelength_nm": 690, "reflectance_percent": 58}, "interband_ε2": {"0.5 eV": 39, "0.75 eV": 39, "1 eV": 38, "1.25 eV": 30, "1.5 eV": 24, "2 eV": 25, "3 eV": 9.1, "5 eV": 4.9}, "plasmonic_quality_−ε1/ε2_at_633_nm": 0.21, "colour_CIELAB": {"L*": 83, "a*": -1, "b*": 9, "C*": 9}, "sunlight_absorbed_by_an_opaque_piece_percent": 38, "daylight_through_a_10_nm_film_percent": 26, "width_of_hyperbolic_range_eV": 0.0, "absorption_of_a_small_sphere_in_water_um2_per_um3": {"400 to 700 nm": 21, "700 to 1350 nm": 5.0}, "mean_interband_ε2_from_800_to_2500_nm": 35}, "structure": {"cell": {"a": 4.469, "b": 4.59, "c": 11.146}, "sites": [["Ba", "2a", 0, 0, 0], ["Mg", "2b", 0, 0.5, 0.2501], ["Pd", "2a", 0, 0, 0.6214], ["Ga", "2a", 0, 0, 0.3868], ["Ga", "2b", 0, 0.5, 0.7481]], "relaxed_in": "r²SCAN", "starting_structure": "a calculated one from the Alexandria database"}, "ground_state": {"method": "r²SCAN", "program": "dft", "energy_above_hull_meV_per_atom": 91, "magnetic_order": "none"}, "notes_on_the_results": {"notes": ["The free electrons' plasma energy is 4.13 eV (3.8 along a, 4.1 along b and 4.5 along c). The plasmon is given for light polarised along c, where the crystal conducts best. With the transitions between bands, the lowest plasmon lies at 11.12 eV, where that polarisation's ε₁ rises through zero and ε₂, with the free electrons' part, is 0.79.", "Up to 8 eV, the mean ε₂ of the transitions between bands has a local peak of 43 at 0.6 eV. For light polarised along c, the ε₂ of the transitions between bands is already over 1 at 0.3 eV, the lowest energy that is looked at, so no onset is given. A clear window, in which it stays under 1 just above the plasmon, is looked for only where the plasmon lies under 5 eV.", "At 633 nm, by axis, ε is −3.6 + 41i along a, −1.7 + 19i along b and −11 + 17i along c. Depending on the polarisation, it reflects 66% along a, 55% along b and 66% along c, a contrast of 11 points.", "The absorption of a small sphere of it in water has no strong, clear peak between 0.5 and 5 eV, but rises to 100 μm² per μm³ by 5 eV. The sphere's plasmon needs ε₁ near −3.5 and a small ε₂.", "From 0.70 eV to 1.93 eV, ε₁ is negative for one polarisation and positive for another. But to count as hyperbolic it has to be larger in size than ε₂ in both, and no such range is 0.05 eV wide. Within that stretch it comes nearest at 0.88 eV, where ε is 12 + 31i along a, 2.9 + 44i along b and −21 + 47i along c."]}, "run_times": {"this_property": ["r²SCAN single point with independent-particle optics (5 atoms, 512 k-points, 76 bands, k·p interpolation between the k-points): 1.8 min on 4 vCPUs (Intel Xeon)."]}}